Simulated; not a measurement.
{"formula": "CoPdO2", "space_group": "R-3m", "property": "the elastic constants, and the bulk, shear and Young's moduli", "method": {"name": "small strains, starting from the crystal as relaxed in vdW-DF3-opt2", "program": "VASP 6.6.1", "run_in": "vdW-DF3-opt2", "as_run": ["VASP strained the relaxed crystal, in vdW-DF3-opt2."], "by_quantity": ["bulk modulus: vdW-DF3-opt2, Hill's mean"], "in_general": "The cell is strained slightly along each independent direction, its atoms are relaxed, and the elastic constants are read from the stresses, in the ground state's own method and magnetic order. The moduli are Hill's means for a dense polycrystal at 0 K. They say how a perfect crystal gives at first, and nothing of when it yields or breaks. Our DFT code, VASP or ABINIT gives the forces and stresses, and our own scripts fit the constants to them. Outside our DFT code they also relax the atoms, and they correct VASP's stress for its cutoff."}, "notes": ["VASP strained the relaxed crystal, in vdW-DF3-opt2."], "structure": {"cell": {"a": 2.834, "c": 17.759}, "sites": [["Co", "3a", 0, 0, 0], ["Pd", "3b", 0, 0, 0.5], ["O", "6c", 0, 0, 0.3874]], "relaxed_in": "vdW-DF3-opt2", "starting_structure": "a calculated one from the Materials Project"}, "values": {"bulk_modulus_in_GPa": 218, "shear_modulus_in_GPa": 89, "Young's_modulus_in_GPa": 235}, "notes_on_the_results": {"notes": ["Elastic constants in GPa (atoms relaxed under strains of about 2%, x along a and y in the plane of a and b): C₁₁ = 325, C₁₂ = 128, C₁₃ = 141, C₃₃ = 549, C₄₄ = 58.8, C₁₄ = −5.3.", "A polycrystal, by Hill's mean: bulk modulus 218 GPa, shear modulus 88.8 GPa, Young's modulus 235 GPa, Poisson's ratio 0.32."]}, "run_times": {"this_calculation": ["The learned potential PET-OMat, finite-difference Hessian to precondition DFT's relaxation, 4 runs (4 atoms): 10 to 11 s each on 4 vCPUs (AMD EPYC), summing to 42 s.", "VASP, vdW-DF3-opt2 relaxation in a fixed cell for the elastic constants, 4 runs (4 atoms, 26×26×26 k-mesh): from 76 min (2 steps) to 2.4 h (3 steps) on 16 vCPUs, summing to 7.1 h.", "Together these used 113 vCPU-hours."]}}